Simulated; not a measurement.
{"material": "amorphous Ga₄₅Sn₂₈In₂₇ oxide", "family": "amorphous oxide semiconductors", "design": {"base": "Ga", "second": "In", "second_percent": 27, "third": "Sn", "third_percent": 28, "fourth": null, "fourth_percent": 0}, "nominal_atomic_percent": {"Ga": 17.05, "In": 10.23, "O": 62.12, "Sn": 10.61}, "method": "One cell of this glass, which learned potentials quenched from the melt and DFT then relaxed. One cell's values scatter about the glass's. Springs kept the hot anions from pairing. So fast a quench leaves more disorder than a real glass has, and the composition may really crystallise or unmix. VASP then calculated the cells in r²SCAN+rVV10 at one k-point, without spin. A cell counts as relaxed if no force is over 0.15 eV/Å. A learned potential proposes how the ions follow a strain or a field, and directions in which it slides are pinned. That can leave one cell's modulus a fifth too high. The moduli are Voigt's averages, an upper bound. Neighbours are counted within 1.32 times the cation's usual distance to its three nearest anions, and their means are over the cations. The mean bond length averages each kind of bond's median. The formation energy is from the elements' crystals and molecules, whose runs had their own cutoff and k-meshes, with no correction. The electrons' responses are plain r²SCAN's. ε∞ is from our DFT code, by perturbation theory on a 3×3×3 mesh, with the cells as VASP had relaxed them. The ions' part of κ is VASP's, with Born charges from a finite field at one k-point. The spectrum is VASP's, of independent electrons on a 3×3×3 mesh, with the empty bands raised by HSE06's shift. Tauc's line is fitted where α is 30,000 to 200,000 per cm, and no gap is given where it ends well below the cells' lowest transitions. The index is at 633 nm, from our DFT code's ε∞, with that spectrum's dispersion.", "check_against_measurements": {"summary": "Against measurements on dense films and bulk glasses of oxides and oxynitrides, this method's mean error, and its root-mean-square error in a change, were: density 1% low and 5% (45 cases); Young's modulus 18% low and 21% (29 cases); index 1% high and 3% (34 cases); dielectric constant κ 3% low and 37% (76 cases); Tauc gap 13% low and 23% (31 cases, and 1 with no value). Over amorphous materials of all sorts, they were 1% high and 2% for 50 bond lengths, and 1% high and 13% for 53 coordination numbers. No formation energy or thermal conductivity was compared. Those cases had ε∞ from VASP's finite field at one k-point, so the index and κ with our DFT code's ε∞ haven't been compared with measurements.", "properties": {"density": {"bar": "met", "least_change_taken_as_resolved": "12%"}, "Young's modulus": {"bar": "missed, with an error in a change of 21% (23% among films), against a bar of 11% and 64% for predicting no change", "least_change_taken_as_resolved": "26%"}, "refractive index": {"bar": "missed, with an error in a change of 4.1% among films, against a bar of 3.5% and 19% for predicting no change", "least_change_taken_as_resolved": "7%"}, "dielectric constant κ": {"bar": "missed, with an error in a change of 37% (45% among films), against a bar of 15% and 90% for predicting no change", "least_change_taken_as_resolved": "57%"}, "mean bond length": {"bar": "missed, with an error in a change of 2.7% among films, against a bar of 2% and 22% for predicting no change", "least_change_taken_as_resolved": "4%"}, "mean coordination number": {"bar": "missed, with an error in a change of 13% (15% among films), against a bar of 10% and 69% for predicting no change", "least_change_taken_as_resolved": "17%"}}}, "atoms_in_the_cell": {"Ga": 18, "In": 10, "O": 64, "Sn": 11}, "density_g_per_cm3": 6.207, "youngs_modulus_gpa": 135.107, "mean_coordination": 5.436, "mean_bond_length_angstrom": 2.037, "formation_energy_ev_per_atom": -1.863, "static_dielectric_constant": 13.7, "refractive_index": 2.072, "bulk_modulus_gpa": 125.149, "shear_modulus_gpa": 51.174, "electronic_dielectric_constant": 4.111, "hse06_gap_between_levels_at_gamma_ev": 2.506, "failures": [], "structure_from_the_learned_potential": {"cubic_cell_side_angstrom": 10.844, "positions_angstrom": {"Ga": [[5.764, 4.192, 7.05], [6.82, 6.646, 8.05], [1.86, 0.566, 10.686], [2.889, 3.127, 1.341], [1.66, 9.23, 2.497], [3.475, 5.445, 4.743], [0.689, 5.039, 6.778], [9.267, 0.093, 2.343], [9.862, 8.01, 2.041], [9.677, 10.029, 10.103], [10.637, 2.874, 0.501], [4.931, 1.14, 8.817], [0.846, 5.594, 1.81], [2.684, 10.53, 7.858], [9.329, 8.91, 4.901], [2.629, 7.321, 7.217], [7.427, 1.566, 0.652], [6.561, 9.853, 2.95]], "In": [[3.291, 2.35, 6.27], [0.39, 1.942, 8.29], [5.704, 4.155, 10.488], [5.934, 3.031, 3.763], [8.497, 4.459, 1.972], [0.647, 0.326, 4.979], [0.689, 3.541, 3.976], [6.834, 9.563, 8.839], [5.942, 0.199, 5.825], [7.99, 1.867, 8.537]], "O": [[4.677, 2.763, 7.816], [9.927, 4.607, 5.859], [4.881, 6.267, 3.787], [0.255, 0.34, 9.788], [10.101, 7.616, 3.827], [3.783, 6.979, 5.897], [4.863, 10.83, 2.199], [1.803, 4.803, 5.265], [0.084, 10.308, 2.952], [4.656, 1.423, 4.749], [6.079, 8.546, 1.615], [2.357, 10.249, 3.973], [2.773, 6.257, 8.723], [6.229, 8.256, 7.189], [7.476, 3.397, 7.143], [7.205, 1.69, 4.872], [5.206, 10.347, 9.98], [2.435, 1.294, 1.421], [1.815, 3.514, 7.575], [6.876, 3.141, 1.684], [5.506, 5.702, 1.158], [7.64, 5.091, 10.726], [7.909, 4.234, 4.102], [1.213, 2.73, 10.165], [10.286, 5.097, 3.149], [1.153, 3.567, 1.866], [0.243, 5.083, 8.654], [2.073, 2.025, 4.481], [3.621, 3.807, 10.64], [9.428, 2.994, 9.617], [0.111, 8.149, 9.566], [6.688, 7.693, 9.713], [8.625, 6.71, 1.615], [9.431, 1.859, 1.421], [8.908, 7.545, 6.133], [4.122, 2.883, 2.651], [10.165, 4.728, 0.585], [3.018, 0.85, 9.299], [6.257, 2.175, 10.026], [9.568, 1.714, 7.106], [7.42, 7.195, 4.039], [0.831, 6.954, 6.783], [1.736, 5.802, 0.153], [0.808, 7.642, 1.654], [1.573, 0.813, 6.902], [5.744, 9.387, 4.581], [4.613, 4.029, 5.43], [9.367, 9.456, 1.002], [7.415, 0.358, 1.996], [4.236, 0.209, 7.116], [2.545, 5.568, 2.807], [8.361, 9.945, 3.779], [3.864, 7.616, 0.077], [2.222, 9.657, 0.469], [10.541, 9.616, 6.085], [8.932, 9.372, 8.534], [2.513, 8.798, 8.323], [5.763, 5.193, 8.659], [8.178, 0.41, 10.12], [6.627, 0.496, 7.766], [10.17, 2.013, 4.423], [3.424, 8.51, 2.467], [8.729, 6.465, 8.414], [6.592, 5.808, 6.313]], "Sn": [[9.321, 5.006, 9.582], [8.92, 6.044, 4.681], [3.985, 6.673, 2.016], [2.111, 4.489, 9.432], [6.957, 6.997, 0.645], [1.964, 7.7, 10.174], [5.846, 7.421, 5.279], [4.377, 9.497, 0.772], [3.425, 0.959, 3.254], [10.125, 8.006, 7.671], [8.708, 2.817, 5.596]]}}, "structure_relaxed_by_dft": {"cubic_cell_side_angstrom": 10.818, "positions_angstrom": {"Ga": [[5.748, 4.186, 7.027], [6.818, 6.64, 8.02], [1.858, 0.581, 10.67], [2.885, 3.15, 1.355], [1.664, 9.198, 2.504], [3.466, 5.419, 4.708], [0.687, 5.026, 6.761], [9.233, 0.117, 2.354], [9.834, 8.004, 2.053], [9.665, 9.984, 10.079], [10.62, 2.872, 0.506], [4.92, 1.14, 8.797], [0.832, 5.59, 1.807], [2.671, 10.505, 7.843], [9.3, 8.893, 4.904], [2.633, 7.303, 7.193], [7.39, 1.563, 0.645], [6.532, 9.829, 2.941]], "In": [[3.287, 2.339, 6.255], [0.392, 1.937, 8.273], [5.692, 4.151, 10.443], [5.929, 3.028, 3.752], [8.478, 4.434, 1.968], [0.644, 0.319, 4.968], [0.676, 3.526, 3.969], [6.822, 9.551, 8.822], [5.93, 0.179, 5.81], [7.979, 1.854, 8.521]], "O": [[4.657, 2.769, 7.81], [9.894, 4.586, 5.853], [4.896, 6.229, 3.758], [0.252, 0.342, 9.77], [10.09, 7.598, 3.837], [3.78, 6.961, 5.861], [4.84, 10.805, 2.187], [1.79, 4.794, 5.242], [0.079, 10.267, 2.955], [4.649, 1.413, 4.739], [6.068, 8.526, 1.598], [2.358, 10.221, 3.977], [2.779, 6.237, 8.693], [6.212, 8.254, 7.155], [7.465, 3.392, 7.141], [7.184, 1.684, 4.87], [5.194, 10.324, 9.958], [2.42, 1.307, 1.439], [1.821, 3.503, 7.547], [6.849, 3.141, 1.676], [5.505, 5.686, 1.141], [7.624, 5.077, 10.681], [7.877, 4.221, 4.097], [1.227, 2.722, 10.145], [10.253, 5.087, 3.152], [1.136, 3.563, 1.868], [0.254, 5.065, 8.64], [2.059, 2.02, 4.472], [3.623, 3.802, 10.619], [9.417, 2.981, 9.596], [0.095, 8.139, 9.563], [6.703, 7.684, 9.687], [8.613, 6.681, 1.618], [9.401, 1.87, 1.433], [8.872, 7.519, 6.124], [4.119, 2.894, 2.662], [10.143, 4.731, 0.582], [3.013, 0.859, 9.279], [6.237, 2.172, 9.998], [9.551, 1.703, 7.085], [7.402, 7.192, 4.005], [0.829, 6.942, 6.765], [1.735, 5.782, 0.144], [0.808, 7.615, 1.653], [1.559, 0.81, 6.883], [5.705, 9.354, 4.561], [4.601, 4.014, 5.419], [9.325, 9.44, 1.01], [7.376, 0.374, 2.004], [4.224, 0.203, 7.092], [2.551, 5.531, 2.791], [8.325, 9.936, 3.795], [3.862, 7.595, 0.063], [2.213, 9.635, 0.477], [10.528, 9.587, 6.094], [8.91, 9.36, 8.494], [2.492, 8.772, 8.319], [5.73, 5.204, 8.627], [8.159, 0.401, 10.1], [6.61, 0.502, 7.747], [10.131, 1.993, 4.401], [3.428, 8.472, 2.474], [8.728, 6.447, 8.38], [6.602, 5.794, 6.276]], "Sn": [[9.306, 4.992, 9.555], [8.887, 6.029, 4.668], [3.988, 6.646, 2.0], [2.127, 4.472, 9.399], [6.955, 6.98, 0.642], [1.955, 7.678, 10.156], [5.829, 7.399, 5.253], [4.363, 9.473, 0.762], [3.416, 0.961, 3.25], [10.106, 7.995, 7.648], [8.683, 2.805, 5.585]]}}, "run_times": ["r²SCAN response to a field in our DFT code, 4 runs (100 to 103 atoms): 29 to 33 s each on one H100."]}